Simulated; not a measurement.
{"series": "Loss of CO from IrCp(CO)Z (Z neutral) as a neutral molecule, in the gas", "what_changes": "the ligand Z, which stays", "about": "These values are gathered from the members' own records, and the series may have further members that aren't given here. A pair of members is compared in the methods that have both. The methods disagree on it if two put it in opposite orders, each by more than any stated margin, and it's otherwise too close to tell if one is within that margin. Signs are counted likewise. A percentage is null where the mean size is within the margin. Agreement between methods doesn't show that they're right.", "quantities": [{"quantity": "the reaction's enthalpy at 298 K, in kJ/mol"}, {"quantity": "the length of the bond that breaks, in Å", "methods_and_checks": ["Relaxed in PBE0-D3(BJ), in the DFT code. On 33 measured gas-phase bond lengths, PBE0-D3(BJ) is off by a mean of 0.009 Å (0.5%), and passes the marks that were set beforehand."], "members": [{"member": "IrCp(C2H4)(CO) (Z = C2H4, ethylene)", "PBE0-D3(BJ)": 1.817}, {"member": "IrCp(vtms)(CO) (Z = vtms, vinyltrimethylsilane)", "PBE0-D3(BJ)": 1.818}, {"member": "IrCp(C2Me2)(CO) (Z = C2Me2, 2-butyne)", "PBE0-D3(BJ)": 1.809}, {"member": "IrCp(CO)2 (Z = CO, carbonyl)", "PBE0-D3(BJ)": 1.841}, {"member": "IrCp(CO)(N2) (Z = N2, dinitrogen)", "PBE0-D3(BJ)": 1.835}, {"member": "IrCp(CO)(CNMe) (Z = CNMe, methyl isocyanide)", "PBE0-D3(BJ)": 1.831}, {"member": "IrCp(CO)(PF3) (Z = PF3, trifluorophosphine)", "PBE0-D3(BJ)": 1.841}, {"member": "IrCp(CO)(PH3) (Z = PH3, phosphine)", "PBE0-D3(BJ)": 1.823}, {"member": "IrCp(CO)(PMe3) (Z = PMe3, trimethylphosphine)", "PBE0-D3(BJ)": 1.814}, {"member": "IrCp(CO)(PEt3) (Z = PEt3, triethylphosphine)", "PBE0-D3(BJ)": 1.81}, {"member": "IrCp(CO)(NH3) (Z = NH3, ammine)", "PBE0-D3(BJ)": 1.806}, {"member": "IrCp(CO)(NMe3) (Z = NMe3, trimethylamine)", "PBE0-D3(BJ)": 1.802}, {"member": "IrCp(CO)(py) (Z = py, pyridine)", "PBE0-D3(BJ)": 1.81}, {"member": "IrCp(CO)(NCMe) (Z = NCMe, acetonitrile)", "PBE0-D3(BJ)": 1.819}, {"member": "IrCp(CO)(OH2) (Z = OH2, aqua)", "PBE0-D3(BJ)": 1.809}, {"member": "IrCp(CO)(thf) (Z = thf, tetrahydrofuran)", "PBE0-D3(BJ)": 1.806}, {"member": "IrCp(CO)(SMe2) (Z = SMe2, dimethyl sulfide)", "PBE0-D3(BJ)": 1.809}]}]}